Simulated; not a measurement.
{"formula": "PbUO4", "space_group": "Pbcm", "property": "point defect", "of": {"defect": "U on Pb's site"}, "method": {"name": "r²SCAN supercell at one k-point, searched from several starting structures in PBEsol, corrected for its size, and set against HSE06's band edges", "program": "VASP 6.6.1, with our DFT code for the band edges and the permittivity, and pydefect 0.10.1 for the correction"}, "notes": ["Charges from +4 to −2 were calculated, in a supercell of 48 atoms whose images lie 9.7 Å apart. There, at one mean-value k-point, away from Γ, VASP relaxed 41 defect structures with PBEsol, and then, with r²SCAN, the best at each charge that the defect held. A relaxation stops, often at its first step in the second functional, once it is predicted to gain under 4 meV more in the first or 8 meV in the second, and that gain is counted. One that runs out of steps may have up to 50 meV left. The size correction (after Kumagai and Oba) uses a static permittivity of 24 to 52 by axis.", "The remaining notes are on the crystal's structure and ground state.", "Where empty 5f levels set the gap, that in r²SCAN can be far narrower than a hybrid functional's, and we haven't tested it against measurement.", "With spin–orbit coupling a gap in r²SCAN is usually too narrow, so it needn't be nearer the real one than the gap without."], "caution": "Some of these results are doubtful; see the notes after them.", "structure": {"cell": {"a": 5.586, "b": 7.98, "c": 8.248}, "sites": [["Pb", "4d", 0.4947, 0.2049, 0.25], ["U", "4a", 0, 0, 0], ["O", "4c", 0.8425, 0.25, 0], ["O", "4d", 0.1357, 0.0395, 0.25], ["O", "8e", 0.2963, 0.0863, 0.5782]], "relaxed_in": "r²SCAN", "starting_structure": "a calculated one from the Materials Project"}, "values": {"host_band_gap_eV": 3.14, "stable_charges": [4, 3, 2, 1, -1, -2], "further_charges_may_be_stable": true, "transition_levels": [{"charges": "+4/+3", "above_valence_band_eV": 0.78, "below_conduction_band_eV": 2.35}, {"charges": "+3/+2", "above_valence_band_eV": 1.55, "below_conduction_band_eV": 1.59}, {"charges": "+2/+1", "above_valence_band_eV": 1.77, "below_conduction_band_eV": 1.37}, {"charges": "+1/-1", "above_valence_band_eV": 1.83, "below_conduction_band_eV": 1.3}, {"charges": "-1/-2", "above_valence_band_eV": 1.99, "below_conduction_band_eV": 1.15}], "formation_energy_with_fermi_level_at_valence_band_top_eV": {"+4": -4.46, "+3": -3.68, "+2": -2.13, "+1": -0.36, "0": 1.53, "-1": 3.31, "-2": 5.3}, "formation_energy_with_fermi_level_in_mid_gap_eV": 1.01, "growth_for_these_energies": {"favours_the_defect": "most", "chemical_potentials_from_elements_at_0_K_eV": {"U": -7.85, "Pb": -1.0}, "in_equilibrium_with": ["solid U₂O₅ (structure by analogy)", "solid Pb₃U₄O₁₃ (structure by analogy)"]}, "opposite_growth": {"chemical_potentials_from_elements_at_0_K_eV": {"U": -10.15, "Pb": -1.48}, "in_equilibrium_with": ["O₂ gas at 1000 K and 1 bar", "solid Pb₃UO₆ from the Materials Project"], "adds_to_formation_energy_eV": 1.81}, "unpaired_electrons": {"+4": 0, "+3": 1, "+2": 2, "+1": 3, "-1": 5, "-2": 6}, "capture_of_a_carrier": {"charge_before": 3, "captures": "electron", "zero_phonon_line_eV": 1.59, "relaxation_energy_eV": 0.59, "mean_phonon_energy_meV": 45, "huang_rhys_factor": 13.2, "classical_barrier_to_nonradiative_capture_eV": 0.42, "emission_peak_if_radiative_eV": 1.0, "emission_width_at_300_K_eV": 0.46}}, "ground_state": {"method": "r²SCAN", "program": "our DFT code", "energy_above_hull_meV_per_atom": 0, "magnetic_order": "none"}, "notes_on_the_results": {"notes": ["Aligned by the mean electrostatic potential, HSE06's valence-band top lies 0.54 eV below r²SCAN's, and its conduction-band bottom 0.92 eV above r²SCAN's, whose gap is 1.68 eV with the supercell's settings. These values leave out spin–orbit coupling, which narrows the ground state's gap by 0.31 eV. Unless it is said below, a deep level stays put while those edges move, so its depth changes by that edge's shift.", "The level (+1/−1) takes more than one electron at once, but there the charge 0 lies 0.05 eV higher, so near that a negative U isn't shown.", "At a charge of +4, it has 5 O at 2.07 to 2.14 Å, where Pb had 5 O at 2.40 to 2.86 Å. At a charge of +3, with one unpaired electron and 88% of the atoms' spin on one U, it has 5 O at 2.13 to 2.25 Å, where Pb had 5 O at 2.40 to 2.86 Å. At a charge of +2, with two unpaired electrons and 91% of the atoms' spin on one U, it has 5 O at 2.26 to 2.36 Å, where Pb had 5 O at 2.40 to 2.86 Å. At a charge of +1, with three unpaired electrons and 89% of the atoms' spin on two U, it has 5 O at 2.16 to 2.39 Å, where Pb had 5 O at 2.40 to 2.86 Å. At a charge of −1, with five unpaired electrons and 89% of the atoms' spin on four U, it has 7 O at 2.15 to 2.70 Å, where Pb had 5 O at 2.40 to 2.86 Å, and lies 0.4 Å off the site.", "At a charge of +3 the defect can capture an electron from the conduction-band bottom, which frees 1.59 eV. The atoms then move, by 3.1 amu^½ Å in mass-weighted distance, and give 0.59 eV to phonons, so the emission peaks at 1.00 eV. Of that relaxation, 0.17 eV is the correction for the cell's size, mostly for the ions' polarisation beyond it. The motion and its forces are only those within the cell. By the forces that set off that motion, the phonons' mean energy is 45 meV, and so the Huang–Rhys factor is 13. That makes the band 0.38 eV wide at half its height in the cold, and 0.46 eV at 300 K. The two states' parabolas cross 0.42 eV up, which is the classical barrier to capture without light. Any error in HSE06's gap passes into these energies. Stiff modes rule the phonons' mean energy, so the Huang–Rhys factor is a lower bound. The electron is taken from its band's edge, though by this method it first traps itself in this crystal, by 0.63 eV, which would lower the zero-phonon line by as much. In our tests in GaN, this method's emission peaks were 0.15 to 0.9 eV too low.", "Where U has a partly filled d or f shell, its levels are less sure, since r²SCAN misplaces such a shell. Much of the conduction-band bottom lies on U, whose 5f levels r²SCAN misplaces, so the defect's levels are less sure than usual.", "O₂ is taken as no richer than at 1000 K and 1 bar, and all else is at 0 K. With the Fermi level less than 1.23 eV above the valence-band top, or less than 0.49 eV below the conduction-band bottom, its energy is below zero, so it would form until it had pushed the Fermi level back.", "The charge +2 is stable by only 0.11 eV, which is within this method's error, so it may not be stable at all. Its structure at a charge of −2 isn't described here, and may differ by bonds that are broken or made. Each charge's spin was chosen at a k-point that splits degenerate levels, and in PBEsol unless another came close there, so a higher one may be the true one. Only the nearest neighbours are listed, so longer bonds may be left out. In such a compound of Pb, HSE06's gap may be too wide as well as too narrow, and the levels' depths err with it. The edges' error also passes into the formation energies of charged states, and of those with a shallow or localised carrier."], "on_the_method": {"known_error": "This sort of defect wasn't checked systematically, but donors' levels deeper than 0.1 eV were 0.4 eV from measured ones on average, and anion vacancies' 0.6 eV; formation energies were 0.5 eV off for Schottky and Frenkel pairs, nearly all in halides, and a like calculation of neutral oxygen vacancies was 0.8 eV off."}}, "run_times": {"this_property": ["Our DFT code, r²SCAN single point (24 atoms, 24 k-points): 27 s on 4 vCPUs (AMD EPYC).", "Our DFT code, HSE06 single point (24 atoms, 36 k-points): 97 s on 16 vCPUs (AMD EPYC).", "Our DFT code, r²SCAN single point with band energies (24 atoms, 54 k-points, bands at 4 k-points): 12 s on 4 vCPUs (AMD EPYC).", "Our DFT code, r²SCAN DFPT Γ-point phonons, permittivity and Born charges with their ground state (24 atoms, 48 k-points, 192-point k-mesh for the field's response in a reduced basis): 17 min on 16 vCPUs (AMD EPYC).", "pydefect, finite-size charge corrections, 40 runs: 2 to 3 s each on 4 vCPUs, summing to 86 s.", "Its runs, timed or not, include those on the perfect crystal, and any on an element, but not those behind its hull of competing phases."]}}